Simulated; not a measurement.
{"formula": "FrBa2Nb3O10", "space_group": "P4/mmm", "property": "electric field gradients and quadrupole couplings", "method": {"name": "r²SCAN", "program": "dft", "known_error": "In our tests on 74 crystals, 83 quadrupole couplings of various elements lay typically 10% from the measured ones, and within 25% four times in five, though small ones can be far off."}, "notes": ["The gradients are for atoms at rest. Vzz is the tensor's principal value of largest size. A coupling is the size of eQVzz/h, for the isotope's tabulated quadrupole moment Q (Stone, IAEA, INDC(NDS)-0833, 2021). A site's number counts its element's sites in the structure's order.", "We haven't compared a gradient at Fr with measurement, so the known error doesn't cover it.", "The values leave out spin–orbit coupling.", "The remaining notes are on the crystal's structure and ground state.", "Nearly all the compounds of Fr from which the hull is built are copies of like elements' compounds, so a missing competing phase is likelier than usual.", "The gap in r²SCAN is typically 20 to 30% too narrow, by our tests."], "values": {"sites": {"Fr": {"Vzz_1e21_V_per_m2": 3.22, "asymmetry": 0.0}, "Ba": {"Vzz_1e21_V_per_m2": 2.31, "asymmetry": 0.0, "isotope": "137Ba", "quadrupole_coupling_size_MHz": 13.2, "highest_NQR_line_MHz": 6.58}, "Nb1": {"Vzz_1e21_V_per_m2": -8.42, "asymmetry": 0.0, "Vzz_axis": "along c (towards a neighbouring O)", "isotope": "93Nb", "quadrupole_coupling_size_MHz": 65.2, "highest_NQR_line_MHz": 10.9}, "Nb2": {"Vzz_1e21_V_per_m2": 5.56, "asymmetry": 0.0, "Vzz_axis": "along c (towards a neighbouring O)", "isotope": "93Nb", "quadrupole_coupling_size_MHz": 43.0, "highest_NQR_line_MHz": 7.16}, "O1": {"Vzz_1e21_V_per_m2": -1.76, "asymmetry": 0.33, "isotope": "17O", "quadrupole_coupling_size_MHz": 1.09, "highest_NQR_line_MHz": 0.319}, "O2": {"Vzz_1e21_V_per_m2": -2.32, "asymmetry": 0.0, "isotope": "17O", "quadrupole_coupling_size_MHz": 1.43, "highest_NQR_line_MHz": 0.43}, "O3": {"Vzz_1e21_V_per_m2": 0.07, "asymmetry": 0.0, "isotope": "17O", "quadrupole_coupling_size_MHz": 0.043, "highest_NQR_line_MHz": 0.013}, "O4": {"Vzz_1e21_V_per_m2": 3.63, "asymmetry": 0.39, "isotope": "17O", "quadrupole_coupling_size_MHz": 2.25, "highest_NQR_line_MHz": 0.657}}}, "structure": {"cell": {"a": 3.982, "c": 15.875}, "sites": [["Fr", "1a", 0, 0, 0], ["Ba", "2g", 0, 0, 0.3578], ["Nb", "1d", 0.5, 0.5, 0.5], ["Nb", "2h", 0.5, 0.5, 0.2126], ["O", "2e", 0, 0.5, 0.5], ["O", "2h", 0.5, 0.5, 0.1022], ["O", "2h", 0.5, 0.5, 0.3763], ["O", "4i", 0, 0.5, 0.237]], "relaxed_in": "r²SCAN", "starting_structure": "a guess, made by putting other elements into another crystal's structure, with its cell estimated from like compounds, by learned potentials and a fit to DFT's volumes"}, "ground_state": {"method": "r²SCAN", "program": "dft", "energy_above_hull_meV_per_atom": 0, "magnetic_order": "none"}, "notes_on_the_results": {"notes": ["By Löwdin's projections, Nb1's d orbitals hold 3.07 electrons, and dxy + dx²−y² − (dxz + dyz)/2 − dz² is −0.12, with z along the axis of Vzz; Nb2's d orbitals hold 3.07 electrons, and dxy + dx²−y² − (dxz + dyz)/2 − dz² is −0.20, with z along the axis of Vzz. These counts move charge from anions to cations, so they compare only between sites with like neighbours, and to about 0.03 electron. A positive imbalance makes Vzz more positive, but uneven p orbitals, which aren't counted, often outweigh it."]}, "run_times": {"this_property": ["r²SCAN single point with electric field gradients (16 atoms, 196 k-points): 28 s on 4 vCPUs (Intel Xeon).", "r²SCAN single point (16 atoms, 196 k-points): 49 s on 4 vCPUs (Intel Xeon).", "Together these used 5.1 vCPU-minutes."]}}